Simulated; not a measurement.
{"formula": "TeO2", "space_group": "Pbca", "property": "one free layer's structure and bands, and the energy to peel it off the crystal", "method": {"name": "r²SCAN+rVV10, with HSE06 for the gap that is marked so", "program": "dft", "known_error": "In our tests its exfoliation energies lay within the wide scatter of measurements for three crystals and 35% under the one measurement for a fourth, the gaps of 11 monolayers were on average a fifth narrower than tunnelling spectra give on a substrate (which itself narrows them), and the ionisation energies of three dichalcogenides were within 0.15 eV of the usual values on a substrate, so that with the narrow gaps their affinities came out 0.4 to 0.6 eV too large, while wide-gap BN's ionisation energy was 1.5 eV too small. Those tests were all without HSE06."}, "notes": ["The layer's other figures leave out spin–orbit coupling.", "The shortest contact between the crystal's layers is Te–O.", "The layer was relaxed with about 14 Å of vacuum between its images, keeping its symmetry, and wasn't tested for distortions or unstable vibrations. Its cell is converged to about 0.3% by its stress, with any steps made between relaxations in fixed cells.", "The space group and the ground state are the bulk crystal's, as are the sizes of the errors in the later notes, though their warnings about the method hold for the layer too.", "The remaining notes are on the crystal's structure and ground state.", "A real form can lie above another if it is made at high pressure or temperature. DFT can also misrank two forms, as r²SCAN puts rutile above anatase, and hcp Co above bcc.", "The gap in r²SCAN+rVV10 is typically 20 to 30% too narrow, by our tests."], "caution": "Some of these results are doubtful; see the notes after them.", "values": {"exfoliation_energy_meV_per_Å2": 27.7, "exfoliation_energy_meV_per_atom": 69, "layer_band_gap_eV": 3.06, "layer_gap_is_direct": true, "layer_valence_top_at": "Γ", "layer_conduction_bottom_at": "Γ", "layer_band_gap_hse06_eV": 3.79, "layer_band_gap_with_spin_orbit_eV": 2.98, "layer_ionisation_energy_eV": 6.19, "layer_electron_affinity_eV": 3.13, "layer_magnetic_order": "none", "layer_thickness_between_outermost_nuclei_Å": 3.97, "layer_strain_when_freed_percent": {"least": -1.6, "greatest": -0.8}, "layer_spacing_in_the_crystal_Å": 6.08, "shortest_contact_between_layers_Å": 3.12}, "structure": {"free_layer": {"layer_group_in_its_standard_setting": "p2_1/b11", "cell": {"a": 5.271, "b": 5.566, "gamma": 90.0}, "columns": ["element", "x", "y", "height_Å"], "atoms": [["Te", 0.5235, 0.875, -1.434], ["Te", 0.9765, 0.375, -1.434], ["Te", 0.0235, 0.625, 1.434], ["Te", 0.4765, 0.125, 1.434], ["O", 0.6943, 0.5679, -1.983], ["O", 0.8057, 0.0679, -1.983], ["O", 0.1335, 0.6747, -0.356], ["O", 0.3665, 0.1747, -0.356], ["O", 0.6335, 0.8253, 0.356], ["O", 0.8665, 0.3253, 0.356], ["O", 0.1943, 0.9321, 1.983], ["O", 0.3057, 0.4321, 1.983]], "relaxed_in": "r²SCAN+rVV10"}, "bulk_crystal": {"cell": {"a": 5.358, "b": 5.611, "c": 12.159}, "sites": [["Te", "8c", 0.0205, 0.123, 0.1177], ["O", "8c", 0.139, 0.1697, 0.9715], ["O", "8c", 0.2137, 0.0808, 0.6666]], "relaxed_in": "r²SCAN+rVV10", "starting_structure": "a measured one from the Crystallography Open Database"}}, "ground_state": {"method": "r²SCAN+rVV10", "program": "dft", "energy_above_hull_meV_per_atom": 7, "magnetic_order": "none"}, "notes_on_the_results": {"notes": ["Where the edges lie is less sure than the gap, since other valleys may come close.", "In HSE06, by the DFT code, at the same positions and without spin–orbit coupling, the layer's gap is 3.79 eV, direct or nearly so. The crystal's gap in HSE06 is 3.29 eV.", "In the DFT code's r²SCAN+rVV10, the layer's gap is 2.98 eV with spin–orbit coupling and 3.06 eV without.", "The remaining notes are on the crystal's structure and ground state.", "The crystal lies 7 meV per atom above another structure of this formula, a measured one (COD 1530871) in space group P4_32_12, whose strongest bonds, judged by their lengths, form a three-dimensional network."]}, "run_times": {"this_property": ["r²SCAN+rVV10 single point, 5 runs: from 16 s (12 atoms, 20 k-points, cell with vacuum) to 68 s (24 atoms, 60 k-points) on 4 vCPUs, summing to 2.5 min.", "r²SCAN+rVV10 single point, 4 runs (24 atoms, 60 k-points): 9 to 27 s each on 16 vCPUs (AMD EPYC), summing to 72 s.", "r²SCAN+rVV10 relaxation in a fixed cell, 5 runs (12 atoms, 20 k-points, cell with vacuum): from 24 s (5 steps) to 57 s (8 steps) on 16 vCPUs, summing to 3.1 min.", "r²SCAN+rVV10 single point with band energies, 2 runs (12 atoms, bands at 50 k-points): 20 s (20 k-points, cell with vacuum) and 22 s (18 k-points) on 16 vCPUs (AMD EPYC).", "r²SCAN+rVV10 single point with band energies, 2 runs (12 atoms, bands at 13 k-points): 18 s (20 k-points, cell with vacuum) and 21 s (18 k-points) on 4 vCPUs (AMD EPYC).", "HSE06 single point with band energies, 2 runs (bands at 1 k-point): 55 s (12 atoms, 12 k-points, cell with vacuum) and 2.3 min (24 atoms, 24 k-points) on 16 vCPUs (AMD EPYC).", "r²SCAN+rVV10+SOC single point with band energies (12 atoms, 12 k-points, bands at 11 k-points, cell with vacuum): 26 s on 16 vCPUs (AMD EPYC).", "Together these used 2.5 vCPU-hours."]}}